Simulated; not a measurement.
{"formula": "TaCrRh6", "space_group": "P4/mmm", "property": "magnetocrystalline anisotropy and orbital moments", "method": {"name": "r²SCAN with spin–orbit coupling, in the projected form, by second variation, summed by tetrahedra", "program": "dft", "known_error": "On 20 ferromagnetic metals in our tests, given their measured structures and orders, it had the measured easy direction for 16 and the anisotropy constant within a factor of two for 10, but another order can reverse its sign. r²SCAN has no unique form for spins that can tilt. On 60 random magnets with small cells, in the DFT code but with smearing, older PAW data and coarser k-meshes, the spin–orbit part in its multicollinear form, which we trust less, differed from the projected form's by a median of 21%, and had the other sign for 6. In the projected form, second variation came within 10% of self-consistent runs for 56 of the 58 of those that had both."}, "notes": ["With so heavy an element, second variation can be a third off a self-consistent result.", "The anisotropy is for 0 K, and includes the dipolar energy. We haven't tested the orbital moments against measurements.", "The remaining notes are on the crystal's structure and ground state.", "r²SCAN puts the magnetic metals Cr, Fe and Co too low in energy beside many of their compounds, so one that has been made can seem unstable, most of all where that element is among its competing phases.", "r²SCAN can give a metal moments that are too large, or that the real one lacks, and can choose the wrong order."], "values": {"anisotropy_constant_MJ_per_m3": -0.5, "anisotropy_energy_meV_per_magnetic_atom": -0.35, "easy_plane_at_right_angles_to": "c", "direction_is_clear_of_the_k_point_error": true, "orbital_moments_μB": {"spins along c": {"Cr": 0.002}, "spins along a": {"Cr": 0.008}}}, "structure": {"cell": {"a": 5.422, "c": 3.819}, "sites": [["Ta", "1a", 0, 0, 0], ["Cr", "1c", 0.5, 0.5, 0], ["Rh", "2f", 0, 0.5, 0], ["Rh", "4k", 0.2525, 0.2525, 0.5]], "relaxed_in": "r²SCAN", "starting_structure": "a calculated one from the Alexandria database"}, "ground_state": {"method": "r²SCAN", "program": "dft", "energy_above_hull_meV_per_atom": 33, "magnetic_order": "antiferromagnetic"}, "notes_on_the_results": {"notes": ["In the calculated order, spins are parallel out to 3.82 Å, and opposed in all of the Cr–Cr pairs at 5.42 Å and in all at 6.63 Å. The real crystal's pattern can be another.", "Spin–orbit coupling is added to the collinear state by second variation. In r²SCAN the spin moments within atomic spheres are Cr ±2.75 μB.", "The spins lie in the plane at right angles to c. Along c they cost 0.354 meV per magnetic atom more, so K = −0.50 MJ/m³, to within about 0.04 from the k-points and how they are summed.", "In meV per magnetic atom, the energy along a less that along c is made of −0.362 from spin–orbit coupling in second variation with smearing, −0.018 from removing the smearing and +0.026 from the dipolar fields between the atoms (without a sample's shape). Half the change in each element's spin–orbit energy is Ta +0.088, Cr +0.059, Rh −0.486. That splits what two elements cause together equally between them, and would add up to the first part if second order were exact.", "Orbital moments are means over a site's atoms, projected on orthogonalised (Löwdin) atomic orbitals, in second variation, and positive where parallel to the atom's spin.", "The dipolar part is summed over the spin density of the run without spin–orbit coupling. It leaves out each atom's field on itself, taking an atom to be all the points that lie nearest to it.", "In its projected form, r²SCAN sees the spin density only along the direction that is being tested, so a tilt of the spins away from that direction has no exchange field.", "The finest k-mesh has 2,000 points. The directions' energies are summed on it by tetrahedra, which have no smearing but converge more slowly with the k-mesh. The density, the spin and orbital moments and the elements' shares have a Gaussian smearing of 0.1 eV. The PAW data and the cutoff, of 528 eV, are the defaults of the DFT code."]}, "run_times": {"this_property": ["r²SCAN single point (16 atoms, 250 k-points, spin-polarised): 40 s on 8 vCPUs (Intel Xeon).", "NumPy and SciPy, dipolar sum over the spin density: 8 s on 8 vCPUs (Intel Xeon).", "r²SCAN single point with force-theorem magnetic anisotropy, continued from the converged state (16 atoms, 250 k-points, 2,000-point k-mesh for the non-self-consistent bands, spin-polarised): 7.6 min on 8 vCPUs (Intel Xeon).", "Together these used 67 vCPU-minutes."]}}